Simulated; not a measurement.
{"material": "amorphous SiO₂/largely crystalline HfO₂ with an oxide layer of 75% Sn and 25% La", "family": "dipole layers between amorphous silica and largely crystalline hafnia", "design": {"dopant": "Sn", "codopant": "La", "share": 25}, "added_cations_1e14_per_cm2": {"La": 1.81, "Sn": 5.44}, "method": "Learned potentials made this structure. NEP89 quenched the two films, and PET-MAD relaxed them, and then, with every mass set to 25 u, melted the middle of the stack at 5000 K, held it at 3200 K for 4.5 ps, cooled it to 1400 K in 9 ps and then to 100 K, and relaxed it. r²SCAN at 500 eV (PAW, Γ point, dipole correction) then relaxed it for up to 12 steps, towards 0.12 eV/Å. Atoms tagged 0 stayed where the potentials put them, and those tagged 2 moved as one body. The undoped stacks' and crystalline oxides' values were calculated beforehand in the DFT code, with the same PAW files. A threshold shift is the vacuum step of a blank, which is the same stack with a layer of HfO₂, less this stack's.", "check_against_measurements": "This method missed its check: for six elements, differences between mean shifts were 0.32 V off, where 0.25 was allowed and predicting no change gives 0.44. That supports a large change's direction, and not its size. The other quantities are unchecked. No measured shift was compared for Sn.", "limits": "There is no silicon channel, gate metal or fixed charge, and the layer was put at the interface by hand. The potentials have no explicit long-range electrostatics. PET-MAD's energies favour large dipoles more than r²SCAN's do, so it probably exaggerates differences between layers. The slab's free faces can set its gap. The melt's height is fixed by an assumed volume for each oxide, which the added thickness mostly repeats.", "note": "This is one small glass. Its step scatters from glass to glass by 0.6 to 1.2 V, depending on the layer, so only the mean of many is a prediction. A state's shares are as the DFT code divides it among the atoms, and another division would give other shares.", "zero_of_the_shifts": "The blank only adds HfO₂ to HfO₂, which should shift nothing, yet its vacuum step lies 0.26 ± 0.05 V from that of the stack with no layer, for an unknown cause. So the zero of these shifts is unsure by about that much, and those from the blank were mostly more negative than the measured ones. This layer's mean shift is negative from the blank and positive from the stack with no layer, so the calculation doesn't show which way it moves a threshold.", "threshold_shift_of_all_cells_V": {"mean": -0.218, "standard_error": 0.074, "cells": 124, "mean_from_the_stack_with_no_layer": 0.048}, "r2SCAN": {"vacuum_step_hafnia_less_silica_eV": -0.94, "slab_gap_eV": 1.583, "highest_filled_state_shares": {"O": 0.54, "Si": 0.02, "Hf": 0.0, "La": 0.01, "Sn": 0.43}, "lowest_empty_state_shares": {"O": 0.89, "Si": 0.0, "Hf": 0.08, "La": 0.0, "Sn": 0.02}, "threshold_shift_V": 0.206, "largest_force_left_eV_per_angstrom": 1.666, "dopants": {"La": {"effective_coordination_number": 5.61, "oxygen_bond_angstrom": 2.433, "share_of_its_oxygens_on_Si": 0.38, "share_of_its_oxygens_on_Hf": 0.62}, "Sn": {"effective_coordination_number": 4.19, "oxygen_bond_angstrom": 2.024, "share_of_its_oxygens_on_Si": 0.55, "share_of_its_oxygens_on_Hf": 0.3}}, "Si_O_Si_bridges": 40, "oxygens_on_one_Si": 16, "O_O_bonds": 1}, "structure_from_the_learned_potentials": {"cell_angstrom": [10.5, 10.5, 30.0], "elements": "O O Si O O O O O O O Si O O O Si Si O O Si Si O O Si Si O O Si O Si Si O Si Si Si Si Si O Si Si O Si O Si O O O O O Si O O O O O O Si O O O O O O O Si O O Si O O O O O O Hf Hf Hf O O O Hf O O O O O Hf O O O Hf Hf Hf O O O Hf O O O O O Hf O O O O O O O Hf O O O O Hf O Hf O O Hf Hf O O O Hf O O O O O Hf O Hf Hf Hf Hf O Hf O O O Hf O Hf O O O O La La Sn O O O O O O Sn Sn O Sn O O Sn Sn O O", "tags": "10100010110100101111011010000011100011111111101011110000100000100001011122112221211122111112122221211212212122121111121221112222222111121112222111111111111111111111111", "positions_angstrom": [[10.151, 6.633, 13.681], [10.096, 2.97, 6.363], [9.948, 9.674, 10.986], [10.276, 7.886, 8.486], [8.275, 9.634, 7.842], [0.673, 5.413, 7.604], [7.963, 3.439, 10.519], [6.567, 9.819, 5.698], [1.478, 6.377, 10.021], [0.073, 8.789, 12.172], [7.968, 6.648, 6.712], [4.003, 6.341, 11.214], [10.433, 0.871, 7.907], [6.603, 4.826, 8.704], [5.501, 6.661, 11.816], [10.237, 1.318, 6.352], [5.752, 1.404, 12.964], [8.406, 2.579, 13.124], [9.564, 1.72, 12.45], [2.585, 5.594, 10.931], [8.426, 7.992, 5.856], [3.594, 1.891, 11.36], [6.365, 5.776, 14.632], [3.906, 7.888, 8.262], [2.702, 2.222, 19.183], [9.047, 0.356, 5.728], [1.273, 0.52, 8.738], [5.052, 3.951, 6.882], [8.095, 9.594, 6.23], [8.754, 8.41, 8.794], [6.228, 4.291, 14.011], [4.856, 9.318, 10.922], [3.133, 2.656, 9.972], [2.573, 0.771, 6.198], [4.541, 2.48, 7.333], [5.128, 10.182, 6.363], [5.918, 8.152, 11.289], [3.823, 9.246, 17.552], [10.488, 8.206, 13.716], [1.509, 8.374, 14.279], [6.632, 4.276, 10.267], [3.966, 9.559, 12.268], [5.259, 1.672, 11.458], [2.846, 4.21, 10.103], [2.037, 5.216, 12.383], [2.347, 10.496, 7.634], [5.667, 6.665, 13.412], [4.578, 6.407, 8.113], [9.512, 3.778, 10.394], [9.833, 5.159, 11.161], [6.517, 5.597, 11.161], [10.339, 2.719, 11.361], [7.896, 7.128, 8.281], [5.435, 1.147, 7.045], [3.135, 2.264, 6.537], [9.962, 4.317, 7.325], [9.381, 9.017, 14.551], [4.354, 2.448, 8.939], [2.32, 7.533, 8.023], [6.473, 6.124, 6.354], [8.878, 5.3, 6.602], [1.109, 0.936, 5.517], [4.007, 8.726, 9.66], [0.96, 6.769, 8.498], [9.624, 3.639, 8.772], [4.681, 8.892, 7.248], [5.628, 5.337, 7.505], [1.843, 1.847, 9.453], [3.78, 10.468, 5.439], [8.741, 8.818, 10.318], [9.145, 0.465, 11.52], [0.66, 10.036, 9.905], [5.711, 5.693, 22.551], [6.966, 2.191, 24.132], [8.832, 3.249, 18.934], [1.261, 2.56, 20.597], [8.434, 5.695, 22.737], [5.712, 2.192, 22.55], [5.674, 0.442, 24.507], [6.327, 7.654, 16.968], [5.672, 7.448, 24.506], [4.986, 8.435, 18.389], [5.438, 2.207, 15.702], [0.286, 3.735, 14.479], [0.419, 3.944, 24.498], [9.55, 7.443, 23.025], [2.548, 9.675, 18.392], [1.503, 0.446, 20.461], [9.895, 3.868, 20.905], [6.349, 1.21, 17.35], [1.494, 0.942, 18.207], [6.968, 9.19, 24.132], [1.751, 7.173, 20.081], [3.186, 2.194, 22.746], [5.715, 9.188, 22.549], [9.549, 3.943, 23.024], [0.42, 0.443, 24.499], [5.433, 2.68, 18.294], [8.436, 9.192, 22.738], [4.413, 7.488, 20.922], [7.878, 6.093, 15.099], [4.298, 7.446, 23.036], [5.516, 6.0, 16.016], [8.116, 7.441, 24.555], [2.861, 3.943, 24.558], [7.306, 8.703, 20.171], [5.673, 3.946, 24.507], [7.811, 6.747, 17.809], [8.114, 3.943, 24.551], [1.711, 9.192, 24.132], [9.831, 7.538, 20.905], [0.419, 7.443, 24.499], [4.568, 0.477, 20.985], [2.14, 2.29, 16.686], [0.201, 5.785, 20.353], [1.855, 4.532, 20.442], [5.463, 2.295, 20.292], [0.462, 5.687, 22.542], [0.083, 2.198, 19.01], [1.712, 5.691, 24.131], [6.968, 5.693, 24.132], [9.838, 5.137, 18.68], [7.527, 0.881, 15.424], [4.639, 0.02, 16.945], [9.549, 0.444, 23.026], [3.184, 9.196, 22.746], [2.86, 0.444, 24.561], [3.185, 5.695, 22.745], [0.459, 2.191, 22.544], [8.115, 0.442, 24.554], [4.3, 0.444, 23.038], [9.437, 0.166, 20.94], [0.731, 9.091, 20.371], [5.478, 9.196, 20.405], [8.379, 10.16, 19.354], [4.301, 3.946, 23.035], [8.352, 3.842, 17.056], [9.057, 5.715, 16.778], [4.439, 3.977, 20.898], [0.461, 9.188, 22.544], [8.432, 2.192, 22.738], [1.713, 2.193, 24.13], [2.858, 7.443, 24.56], [3.475, 5.777, 20.23], [0.092, 1.117, 13.527], [3.89, 5.606, 18.413], [2.672, 5.32, 15.469], [0.233, 0.661, 16.337], [4.812, 10.099, 14.558], [3.967, 3.982, 16.84], [0.203, 4.937, 12.951], [6.292, 0.373, 19.268], [3.435, 8.346, 16.251], [7.319, 2.926, 20.172], [8.302, 1.356, 18.057], [10.308, 9.658, 18.674], [2.721, 0.956, 14.179], [2.141, 0.205, 12.365], [1.961, 7.058, 15.75], [6.23, 8.66, 15.314], [6.852, 2.482, 14.334], [0.217, 6.863, 16.576], [5.641, 3.144, 10.896], [1.161, 1.972, 15.019], [9.021, 10.196, 16.076], [7.734, 9.418, 17.353], [5.534, 0.293, 10.598]]}, "structure_after_r2SCAN": {"cell_angstrom": [10.5, 10.5, 30.0], "elements": "O O Si O O O O O O O Si O O O Si Si O O Si Si O O Si Si O O Si O Si Si O Si Si Si Si Si O Si Si O Si O Si O O O O O Si O O O O O O Si O O O O O O O Si O O Si O O O O O O Hf Hf Hf O O O Hf O O O O O Hf O O O Hf Hf Hf O O O Hf O O O O O Hf O O O O O O O Hf O O O O Hf O Hf O O Hf Hf O O O Hf O O O O O Hf O Hf Hf Hf Hf O Hf O O O Hf O Hf O O O O La La Sn O O O O O O Sn Sn O Sn O O Sn Sn O O", "tags": "10100010110100101111011010000011100011111111101011110000100000100001011122112221211122111112122221211212212122121111121221112222222111121112222111111111111111111111111", "positions_angstrom": [[10.349, 6.711, 13.815], [10.096, 2.97, 6.363], [9.877, 9.725, 10.945], [10.276, 7.886, 8.486], [8.275, 9.634, 7.842], [0.673, 5.413, 7.604], [7.973, 3.479, 10.552], [6.567, 9.819, 5.698], [1.476, 6.382, 10.019], [-0.037, 8.763, 12.1], [7.968, 6.648, 6.712], [4.04, 6.372, 11.121], [10.433, 0.871, 7.907], [6.603, 4.826, 8.704], [5.532, 6.736, 11.702], [10.237, 1.318, 6.352], [5.725, 1.522, 12.952], [8.5, 2.594, 13.217], [9.595, 1.756, 12.415], [2.611, 5.61, 10.904], [8.426, 7.992, 5.856], [3.569, 1.898, 11.357], [6.404, 5.942, 14.46], [3.906, 7.888, 8.262], [2.385, 2.004, 19.483], [9.047, 0.356, 5.728], [1.273, 0.52, 8.738], [5.052, 3.951, 6.882], [8.095, 9.594, 6.23], [8.754, 8.41, 8.794], [6.391, 4.49, 13.729], [4.89, 9.359, 10.875], [3.121, 2.652, 9.968], [2.573, 0.771, 6.198], [4.541, 2.48, 7.333], [5.128, 10.182, 6.363], [5.985, 8.188, 11.097], [3.692, 9.658, 17.464], [10.384, 8.312, 13.66], [1.381, 8.743, 14.213], [6.641, 4.308, 10.269], [4.101, 9.512, 12.308], [5.22, 1.739, 11.433], [2.829, 4.208, 10.104], [2.1, 5.303, 12.389], [2.347, 10.496, 7.634], [5.657, 6.867, 13.306], [4.578, 6.407, 8.113], [9.524, 3.808, 10.398], [9.854, 5.175, 11.205], [6.572, 5.653, 11.133], [10.355, 2.727, 11.318], [7.896, 7.128, 8.281], [5.435, 1.147, 7.045], [3.135, 2.264, 6.537], [9.962, 4.317, 7.325], [9.188, 9.094, 14.392], [4.354, 2.448, 8.939], [2.32, 7.533, 8.023], [6.473, 6.124, 6.354], [8.878, 5.3, 6.602], [1.109, 0.936, 5.517], [3.97, 8.782, 9.649], [0.96, 6.769, 8.498], [9.624, 3.639, 8.772], [4.681, 8.892, 7.248], [5.628, 5.337, 7.505], [1.835, 1.86, 9.424], [3.78, 10.468, 5.439], [8.678, 8.86, 10.297], [9.085, 0.504, 11.525], [0.632, 10.079, 9.932], [5.555, 6.097, 22.533], [6.81, 2.595, 24.114], [8.646, 3.683, 18.83], [0.939, 3.052, 20.602], [8.278, 6.1, 22.719], [5.555, 2.596, 22.532], [5.518, 0.847, 24.489], [5.819, 7.626, 17.081], [5.516, 7.852, 24.488], [4.747, 8.898, 18.461], [5.494, 2.763, 15.749], [0.385, 3.759, 14.446], [0.263, 4.348, 24.48], [9.394, 7.848, 23.007], [2.3, 10.069, 18.103], [1.494, 1.008, 20.281], [9.744, 4.29, 20.856], [6.146, 1.613, 17.374], [1.016, 1.133, 18.078], [6.812, 9.594, 24.114], [1.617, 7.573, 20.065], [3.03, 2.598, 22.728], [5.558, 9.593, 22.531], [9.392, 4.348, 23.006], [0.264, 0.847, 24.481], [4.959, 2.928, 18.316], [8.28, 9.597, 22.72], [4.264, 7.866, 20.897], [7.906, 6.27, 14.93], [4.142, 7.85, 23.018], [5.463, 6.009, 15.823], [7.959, 7.846, 24.537], [2.704, 4.348, 24.54], [7.171, 9.126, 20.192], [5.516, 4.35, 24.489], [7.484, 6.957, 17.718], [7.957, 4.348, 24.533], [1.554, 9.597, 24.114], [9.695, 7.946, 20.833], [0.262, 7.848, 24.481], [4.382, 0.852, 20.972], [1.922, 2.419, 16.725], [0.072, 6.174, 20.306], [1.729, 4.896, 20.174], [5.317, 2.68, 20.314], [0.306, 6.092, 22.524], [-0.096, 2.645, 18.934], [1.556, 6.096, 24.113], [6.811, 6.098, 24.114], [9.694, 5.592, 18.63], [7.234, 0.957, 15.339], [4.59, 0.344, 16.811], [9.393, 0.849, 23.008], [3.027, 9.6, 22.728], [2.703, 0.848, 24.543], [3.028, 6.099, 22.727], [0.302, 2.596, 22.526], [7.959, 0.846, 24.536], [4.144, 0.849, 23.02], [9.506, 0.529, 20.898], [0.538, 9.386, 20.444], [5.325, 9.602, 20.422], [8.201, 10.556, 19.337], [4.144, 4.35, 23.017], [8.273, 4.231, 16.943], [8.904, 6.121, 16.716], [4.239, 4.361, 20.852], [0.304, 9.593, 22.526], [8.276, 2.597, 22.72], [1.556, 2.597, 24.112], [2.702, 7.848, 24.542], [3.438, 6.172, 20.159], [0.186, 1.119, 13.422], [4.132, 6.037, 18.375], [2.481, 5.746, 15.523], [-0.117, 0.784, 16.225], [5.003, 10.179, 14.525], [3.845, 4.337, 16.704], [0.279, 5.013, 12.975], [6.169, 0.807, 19.325], [3.449, 8.571, 16.231], [7.096, 3.462, 20.032], [8.079, 1.802, 18.073], [10.175, 9.995, 18.726], [2.737, 0.924, 14.276], [2.146, -0.067, 12.582], [1.771, 7.489, 15.79], [6.267, 8.677, 15.522], [6.803, 2.662, 14.229], [-0.012, 7.471, 16.578], [5.622, 3.209, 10.89], [1.121, 1.958, 14.979], [8.692, 10.186, 15.924], [7.639, 9.695, 17.486], [5.533, 0.35, 10.601]]}, "run_times": ["melt and quench of 2 cells with the learned potential PET-MAD, 64 runs (167 atoms): 2,199 to 6,487 s each on 4 vCPUs (AMD EPYC, Intel Xeon).", "r²SCAN relaxation, 127 runs (167 atoms): 126 to 1,233 s each on 16 vCPUs (AMD EPYC, Intel Xeon).", "HSE06 single point, 4 runs (167 atoms): 661 to 1,401 s each on 16 vCPUs (AMD EPYC, Intel Xeon)."]}